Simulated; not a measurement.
{"formula": "Cs2NaLuI6", "space_group": "Fm-3m", "property": "refractive index and optical absorption", "method": {"name": "r²SCAN+rVV10 by independent particles, moved to HSE06's gap, without excitons, local fields, phonons or spin–orbit coupling", "program": "dft", "known_error": "In our tests on 54 crystals with direct gaps over 1.2 eV, it missed the refractive index measured below the gap by 3% on average, while Abbe numbers were about a quarter too high, and absorption near the edge was often only half the measured."}, "notes": ["If p, d or f levels of I form a band edge, spin–orbit coupling mixes them, which can brighten a weak or forbidden transition, though not one that parity forbids.", "The onsets rest on HSE06's gap, which is too narrow in such halides, and leave out excitons, which lower a real edge and so take back part of that error. In our tests on five, that gap lay from 1.5 eV under the measured edge of absorption to 0.3 above it.", "The remaining notes are on the crystal's structure and ground state.", "The gap of a halide in r²SCAN+rVV10 is typically 25 to 35% too narrow, by our tests.", "With spin–orbit coupling a gap in r²SCAN+rVV10 is usually too narrow, so it needn't be nearer the real one than the gap without."], "caution": "Some of these results are doubtful; see the notes after them.", "structure": {"cell": {"a": 12.016}, "sites": [["Cs", "8c", 0.25, 0.25, 0.25], ["Na", "4a", 0, 0, 0], ["Lu", "4b", 0.5, 0.5, 0.5], ["I", "24e", 0.255, 0, 0]], "relaxed_in": "r²SCAN+rVV10", "starting_structure": "a guess, made by putting other elements into another crystal's structure, and relaxing or resizing it with learned potentials"}, "values": {"refractive_index_at_long_wavelengths": 1.9, "electronic_permittivity": 3.61, "refractive_index_at_589_nm": 1.96, "abbe_number": 22, "onset_of_direct_absorption_at_1_per_μm_eV": 4.61, "onset_above_band_gap_eV": 0.2, "onset_of_direct_absorption_at_10_per_μm_eV": 4.79, "direct_absorption_at_589_nm_per_μm": 0, "efficiency_of_an_ideal_solar_cell_0.5_μm_thick_by_direct_absorption_percent": 0.0}, "ground_state": {"method": "r²SCAN+rVV10", "program": "dft", "energy_above_hull_meV_per_atom": 11, "magnetic_order": "none"}, "notes_on_the_results": {"notes": ["Every transition is moved up by 0.63 eV, which makes the least direct gap 4.41 eV, as in HSE06. That is also its band gap.", "The transition across r²SCAN+rVV10's least direct gap, at Γ, is forbidden or nearly so: its Kane energy 2|p|²/m is under 0.01 eV. The first transition at that point whose mean Kane energy is 1 eV or more lies 0.28 eV higher.", "Up to 11 eV, the mean ε₂, smoothed by 0.1 eV, has peaks of 4.9 at 5.1 eV, 6.5 at 7.5 eV and 7.0 at 8.1 eV.", "Spin–orbit coupling, which is left out, narrows the least direct gap by 0.26 eV, and may move the onsets by as much."]}, "run_times": {"this_property": ["HSE06 single point with band energies (10 atoms, 16 k-points, bands at 2 k-points): 19 s on 16 vCPUs (Intel Xeon).", "r²SCAN+rVV10 single point with independent-particle optics (10 atoms, 4×4×4 k-mesh, 154 bands, k·p interpolation between the k-points): 44 s on 4 vCPUs (AMD EPYC).", "r²SCAN+rVV10 single point with independent-particle optics (10 atoms, 4×4×4 k-mesh, 1 k-point for the optics, 38 empty bands): 28 s on 4 vCPUs (AMD EPYC).", "Together these used 9.9 vCPU-minutes."]}}